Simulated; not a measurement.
{"material": "amorphous SiO₂/largely crystalline HfO₂ with an oxide layer of 50% Ge and 50% V, at 3.6×10¹⁴ cations/cm²", "family": "thinner and thicker dipole layers between amorphous silica and largely crystalline hafnia", "design": {"dopant": "V", "codopant": "Ge", "share": 50, "cations": 4}, "added_cations_1e14_per_cm2": {"Ge": 1.81, "V": 1.81}, "method": "Learned potentials made this structure. NEP89 quenched the two films, and PET-MAD relaxed them, and then, with every mass set to 25 u, melted the middle of the stack at 5000 K, held it at 3200 K for 4.5 ps, cooled it to 1400 K in 9 ps and then to 100 K, and relaxed it. r²SCAN at 500 eV (PAW, Γ point, dipole correction) then relaxed it for up to 12 steps, towards 0.12 eV/Å. Atoms tagged 0 stayed where the potentials put them, and those tagged 2 moved as one body. The undoped stacks' and crystalline oxides' values were calculated beforehand in the DFT code, with the same PAW files. A threshold shift is the vacuum step of a blank, which is the same stack with a layer of HfO₂, less this stack's. The blank's layer has as many cations as this one. What HSE06 adds to the blank is taken from a blank with eight. No cell was tested for whether bonds still join the silica to the hafnia.", "check_against_measurements": "At this dose the method failed its check. With La, Al and Y, mean shifts from the blank were 0.165 V off, where predicting no shift gives 0.166, though the three came out in the measured order. From the stack with no layer, which wasn't the check's zero, they were 0.05 V off. The measured values were interpolated or scaled from other doses, and the other elements and quantities are unchecked at this one. No measured shift was compared for Ge. No measured shift was compared for V.", "limits": "There is no silicon channel, gate metal or fixed charge, and the layer was put at the interface by hand. The potentials have no explicit long-range electrostatics. PET-MAD's energies favour large dipoles more than r²SCAN's do, so it probably exaggerates differences between layers. The slab's free faces can set its gap. The melt's height is fixed by an assumed volume for each oxide, which the added thickness mostly repeats.", "note": "This is one small glass. Its step scatters from glass to glass by 0.6 to 1.2 V, depending on the layer, so only the mean of many is a prediction. A state's shares are as the DFT code divides it among the atoms, and another division would give other shares.", "zero_of_the_shifts": "The blank only adds HfO₂ to HfO₂, which should shift nothing, yet its vacuum step lies 0.21 ± 0.05 V from that of the stack with no layer, for an unknown cause. So the zero of these shifts is unsure by about that much, and those from the blank were mostly more negative than the measured ones. This layer's mean shift is negative from the blank and positive from the stack with no layer, so the calculation doesn't show which way it moves a threshold.", "threshold_shift_of_all_cells_V": {"mean": -0.14, "standard_error": 0.072, "cells": 121, "mean_from_the_stack_with_no_layer": 0.063}, "r2SCAN": {"vacuum_step_hafnia_less_silica_eV": -1.387, "slab_gap_eV": 3.154, "highest_filled_state_shares": {"O": 0.94, "Si": 0.0, "Hf": 0.05, "V": 0.0, "Ge": 0.01}, "lowest_empty_state_shares": {"O": 0.28, "Si": 0.01, "Hf": 0.03, "V": 0.68, "Ge": 0.0}, "threshold_shift_V": -0.035, "largest_force_left_eV_per_angstrom": 0.079, "dopants": {"Ge": {"effective_coordination_number": 4.43, "oxygen_bond_angstrom": 1.819, "share_of_its_oxygens_on_Si": 0.11, "share_of_its_oxygens_on_Hf": 0.89}, "V": {"effective_coordination_number": 3.76, "oxygen_bond_angstrom": 1.693, "share_of_its_oxygens_on_Si": 0.5, "share_of_its_oxygens_on_Hf": 0.38}}, "Si_O_Si_bridges": 43, "oxygens_on_one_Si": 10, "O_O_bonds": 0}, "HSE06_on_that_structure": {"vacuum_step_hafnia_less_silica_eV": -1.507, "slab_gap_eV": 4.422}, "structure_from_the_learned_potentials": {"cell_angstrom": [10.5, 10.5, 28.0], "elements": "O Si Si Si O O O Si O O O O O O O Si O O Si Si O O Si O O Si O O Si O Si O Si O Si O O O Si O O O O O Si Si O O O Si O O O O Si O O Si O O O O O Si O Si O Si Si Si O O O O Hf O O O Hf Hf O Hf O Hf Hf O O Hf O O O O Hf O O O O Hf Hf O O O Hf O O Hf O O O O Hf O Hf Hf O O Hf Hf Hf O O O O O O O O O Hf O O Hf Hf Hf Hf O O O O Hf O O O O O O O O O O O O O V Ge Ge V", "tags": "0001010110010101001110110111000101111000000100001001010101111010110001011212121111122222121211121222222211212221121212112122121111212212112221111111111111111", "positions_angstrom": [[7.743, 0.365, 5.505], [9.655, 6.299, 8.124], [7.18, 1.645, 6.38], [5.768, 7.551, 13.583], [1.966, 5.513, 5.707], [2.745, 3.487, 9.734], [10.245, 7.582, 7.339], [3.07, 9.661, 10.025], [3.485, 0.709, 10.167], [6.762, 8.245, 5.311], [7.498, 1.3, 7.958], [1.986, 9.261, 11.131], [8.402, 5.485, 7.473], [5.992, 2.058, 13.873], [0.429, 5.288, 8.045], [7.382, 2.479, 14.626], [3.124, 0.401, 6.731], [3.268, 7.054, 7.469], [8.482, 8.499, 13.114], [2.829, 2.128, 10.655], [7.17, 3.788, 15.605], [9.973, 4.476, 5.754], [4.443, 7.265, 10.884], [1.953, 0.486, 15.446], [5.882, 6.712, 7.298], [9.56, 6.358, 11.25], [6.981, 8.615, 13.736], [7.397, 10.12, 10.041], [1.796, 0.036, 7.601], [5.55, 1.588, 6.181], [4.544, 6.226, 8.056], [8.476, 7.258, 12.051], [3.195, 3.532, 8.148], [9.266, 6.538, 9.666], [9.651, 4.024, 13.184], [8.346, 3.084, 13.469], [9.528, 4.795, 11.74], [1.057, 1.199, 8.496], [6.973, 10.341, 8.507], [4.412, 6.795, 5.171], [4.245, 4.676, 7.674], [9.366, 8.758, 5.319], [4.045, 2.17, 8.257], [5.57, 7.205, 12.016], [7.913, 9.271, 5.9], [8.308, 4.665, 6.076], [7.144, 5.593, 5.272], [2.264, 9.379, 8.647], [1.295, 1.704, 11.003], [2.872, 6.86, 5.892], [5.365, 10.351, 8.149], [4.753, 6.278, 9.649], [7.734, 9.245, 7.548], [0.498, 7.004, 11.563], [6.051, 6.814, 5.686], [10.192, 9.967, 10.019], [7.751, 3.126, 6.05], [8.812, 10.464, 10.781], [8.752, 9.894, 12.289], [4.382, 8.75, 10.229], [9.505, 8.201, 14.315], [1.903, 3.441, 7.136], [9.875, 5.223, 14.263], [0.908, 4.65, 6.613], [1.722, 8.421, 13.425], [1.778, 7.882, 11.937], [0.64, 10.018, 6.63], [0.274, 8.526, 6.139], [4.538, 0.976, 7.299], [0.261, 1.039, 9.94], [1.712, 7.989, 5.501], [4.49, 8.063, 14.39], [6.04, 1.739, 17.104], [2.141, 5.882, 21.008], [4.907, 2.2, 18.643], [10.114, 2.387, 20.801], [8.588, 0.956, 18.381], [2.142, 9.382, 21.01], [1.967, 0.548, 17.512], [4.863, 6.001, 18.746], [3.516, 0.562, 18.826], [2.045, 7.593, 17.691], [8.76, 6.595, 16.67], [3.607, 9.381, 22.408], [6.272, 0.638, 21.306], [7.387, 2.389, 21.009], [4.859, 5.887, 20.824], [6.272, 7.636, 21.306], [3.094, 5.59, 17.867], [4.902, 0.635, 22.78], [0.616, 6.071, 17.248], [7.718, 4.138, 22.825], [7.38, 7.859, 17.427], [0.965, 4.057, 18.989], [0.791, 9.353, 17.464], [7.384, 9.388, 21.011], [8.533, 9.499, 17.006], [3.607, 2.381, 22.408], [8.864, 2.386, 22.389], [10.156, 7.637, 22.755], [7.716, 0.639, 22.824], [10.113, 5.886, 20.801], [3.606, 5.881, 22.406], [4.859, 9.387, 20.825], [0.736, 7.583, 19.246], [9.886, 2.506, 18.642], [2.459, 7.631, 22.824], [4.591, 4.548, 15.575], [2.459, 4.131, 22.824], [4.903, 7.633, 22.781], [1.028, 0.632, 21.289], [9.267, 1.547, 10.502], [10.344, 6.741, 15.362], [1.027, 4.131, 21.286], [0.652, 0.711, 19.179], [2.459, 0.631, 22.829], [9.75, 5.992, 18.652], [8.864, 5.885, 22.388], [1.347, 2.444, 15.041], [6.343, 6.157, 14.248], [10.158, 4.133, 22.757], [5.587, 4.124, 19.087], [10.155, 0.636, 22.756], [4.903, 4.135, 22.782], [3.288, 9.302, 16.986], [4.86, 2.388, 20.825], [1.766, 7.566, 15.686], [3.643, 7.718, 18.954], [9.776, 9.575, 18.689], [1.616, 4.187, 15.902], [2.142, 2.38, 21.01], [4.729, 9.456, 18.651], [1.027, 7.632, 21.286], [8.863, 9.386, 22.389], [2.875, 9.13, 14.84], [7.386, 5.887, 21.009], [3.035, 6.907, 11.586], [3.074, 2.695, 17.714], [7.717, 7.636, 22.823], [6.272, 4.137, 21.307], [10.112, 9.386, 20.801], [6.132, 9.534, 17.116], [8.877, 4.19, 18.57], [0.383, 2.987, 13.438], [3.765, 2.487, 11.934], [0.469, 2.046, 16.951], [8.703, 7.769, 18.95], [6.122, 7.676, 19.125], [6.026, 6.25, 17.044], [3.911, 0.154, 13.57], [3.307, 2.534, 14.522], [8.004, 1.229, 15.466], [5.993, 0.546, 19.297], [4.307, 1.76, 13.447], [2.09, 4.175, 17.568], [7.359, 0.513, 17.006], [6.052, 5.125, 15.615]]}, "structure_after_r2SCAN": {"cell_angstrom": [10.5, 10.5, 28.0], "elements": "O Si Si Si O O O Si O O O O O O O Si O O Si Si O O Si O O Si O O Si O Si O Si O Si O O O Si O O O O O Si Si O O O Si O O O O Si O O Si O O O O O Si O Si O Si Si Si O O O O Hf O O O Hf Hf O Hf O Hf Hf O O Hf O O O O Hf O O O O Hf Hf O O O Hf O O Hf O O O O Hf O Hf Hf O O Hf Hf Hf O O O O O O O O O Hf O O Hf Hf Hf Hf O O O O Hf O O O O O O O O O O O O O V Ge Ge V", "tags": "0001010110010101001110110111000101111000000100001001010101111010110001011212121111122222121211121222222211212221121212112122121111212212112221111111111111111", "positions_angstrom": [[7.743, 0.365, 5.505], [9.655, 6.299, 8.124], [7.18, 1.645, 6.38], [5.543, 7.881, 13.65], [1.966, 5.513, 5.707], [2.719, 3.517, 9.715], [10.245, 7.582, 7.339], [2.996, 9.709, 10.065], [3.406, 0.764, 10.218], [6.762, 8.245, 5.311], [7.498, 1.3, 7.958], [1.87, 9.34, 11.139], [8.402, 5.485, 7.473], [5.636, 2.368, 14.07], [0.429, 5.288, 8.045], [7.015, 2.822, 14.813], [3.124, 0.401, 6.731], [3.268, 7.054, 7.469], [8.248, 8.769, 13.034], [2.746, 2.19, 10.674], [6.768, 4.145, 15.763], [9.973, 4.476, 5.754], [4.291, 7.289, 10.913], [1.6, 0.775, 15.567], [5.882, 6.712, 7.298], [9.376, 6.553, 11.278], [6.698, 9.004, 13.477], [7.362, 10.158, 10.048], [1.796, 0.036, 7.601], [5.55, 1.588, 6.181], [4.544, 6.226, 8.056], [8.277, 7.559, 11.93], [3.195, 3.532, 8.148], [9.254, 6.588, 9.66], [9.301, 4.298, 13.322], [7.973, 3.402, 13.641], [9.214, 5.033, 11.865], [1.057, 1.199, 8.496], [6.973, 10.341, 8.507], [4.412, 6.795, 5.171], [4.245, 4.676, 7.674], [9.366, 8.758, 5.319], [4.045, 2.17, 8.257], [5.252, 7.211, 12.201], [7.913, 9.271, 5.9], [8.308, 4.665, 6.076], [7.144, 5.593, 5.272], [2.264, 9.379, 8.647], [1.202, 1.793, 10.997], [2.872, 6.86, 5.892], [5.365, 10.351, 8.149], [4.712, 6.343, 9.664], [7.734, 9.245, 7.548], [0.3, 7.154, 11.713], [6.051, 6.814, 5.686], [10.129, 10.051, 10.028], [7.751, 3.126, 6.05], [8.756, 10.607, 10.756], [8.702, 10.162, 12.3], [4.304, 8.803, 10.322], [9.162, 8.415, 14.313], [1.903, 3.441, 7.136], [9.516, 5.491, 14.404], [0.908, 4.65, 6.613], [1.724, 8.506, 13.452], [1.652, 7.968, 11.961], [0.64, 10.018, 6.63], [0.274, 8.526, 6.139], [4.538, 0.976, 7.299], [0.21, 1.11, 9.907], [1.712, 7.989, 5.501], [4.316, 8.421, 14.53], [5.639, 2.086, 17.275], [1.689, 6.233, 21.168], [4.486, 2.552, 18.798], [9.662, 2.738, 20.962], [8.179, 1.297, 18.556], [1.69, 9.734, 21.171], [1.562, 0.858, 17.633], [4.439, 6.346, 18.906], [3.098, 0.891, 18.946], [1.637, 7.926, 17.827], [8.393, 6.94, 16.827], [3.155, 9.732, 22.568], [5.82, 0.99, 21.467], [6.935, 2.741, 21.169], [4.407, 6.239, 20.984], [5.82, 7.987, 21.467], [2.718, 5.92, 17.962], [4.45, 0.986, 22.941], [0.25, 6.374, 17.397], [7.265, 4.49, 22.985], [6.983, 8.182, 17.6], [0.57, 4.396, 19.132], [0.403, 9.683, 17.615], [6.932, 9.739, 21.172], [8.15, 9.82, 17.188], [3.155, 2.732, 22.569], [8.412, 2.738, 22.549], [9.704, 7.988, 22.916], [7.264, 0.99, 22.984], [9.66, 6.237, 20.962], [3.154, 6.233, 22.566], [4.407, 9.738, 20.985], [0.307, 7.944, 19.383], [9.502, 2.823, 18.788], [2.007, 7.982, 22.985], [4.271, 5.119, 15.363], [2.007, 4.483, 22.984], [4.45, 7.984, 22.942], [0.575, 0.983, 21.45], [9.208, 1.666, 10.386], [9.953, 7.027, 15.485], [0.575, 4.483, 21.447], [0.24, 1.043, 19.33], [2.007, 0.982, 22.99], [9.353, 6.31, 18.791], [8.412, 6.237, 22.549], [0.98, 2.729, 15.161], [6.307, 6.685, 14.505], [9.705, 4.484, 22.917], [5.152, 4.474, 19.262], [9.702, 0.987, 22.917], [4.45, 4.486, 22.943], [2.931, 9.586, 17.108], [4.408, 2.74, 20.986], [1.326, 7.949, 15.807], [3.207, 8.053, 19.121], [9.391, 9.876, 18.85], [1.213, 4.48, 16.019], [1.69, 2.731, 21.171], [4.318, 9.789, 18.8], [0.574, 7.984, 21.447], [8.411, 9.737, 22.549], [2.605, 9.394, 14.954], [6.934, 6.238, 21.17], [2.812, 6.937, 11.458], [2.69, 3.057, 17.841], [7.265, 7.987, 22.984], [5.82, 4.488, 21.468], [9.66, 9.737, 20.962], [5.752, 9.881, 17.284], [8.493, 4.513, 18.715], [0.013, 3.238, 13.552], [3.613, 2.618, 11.982], [0.098, 2.348, 17.093], [8.279, 8.078, 19.123], [5.69, 8.025, 19.278], [5.616, 6.563, 17.214], [3.586, 0.448, 13.756], [2.908, 2.874, 14.557], [7.64, 1.589, 15.673], [5.557, 0.888, 19.457], [3.984, 2.046, 13.592], [1.677, 4.521, 17.69], [6.961, 0.858, 17.191], [5.742, 5.557, 15.707]]}, "run_times": ["melt and quench of 2 cells with the learned potential PET-MAD, 64 runs (157 atoms): 1,964 to 4,456 s each on 4 vCPUs (AMD EPYC, Intel Xeon).", "r²SCAN relaxation, 128 runs (157 atoms): 90 to 927 s each on 16 vCPUs (AMD EPYC, Intel Xeon).", "HSE06 single point, 4 runs (157 atoms): 409 to 701 s each on 16 vCPUs (AMD EPYC)."]}